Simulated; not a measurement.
{"formula": "Li3PdSc3O8", "space_group": "R-3m", "property": "spin–orbit splittings at the band edges", "method": {"name": "r²SCAN with spin–orbit coupling", "program": "dft", "known_error": "In our tests on 11 semiconductors with no atom heavier than tellurium, r²SCAN's split-off energies were typically 5% under the measured ones (in Carrier and Wei, arXiv:cond-mat/0403409), while its gaps are usually too narrow, and its spin splittings have had only one test against measurement (Sakano et al., arXiv:1205.3005)."}, "notes": ["The bands, and so the gap, were made self-consistent with spin–orbit coupling, with no atom moved.", "The crystal has an inversion, which with time reversal keeps every level twofold, so no band's spins are split.", "Coordinates of k are in the reciprocal axes of the conventional cell.", "The remaining notes are on the crystal's structure and ground state.", "In our tests on compounds of Rh, Ir, Pd, Pt or Au with oxygen or a halogen, the gap in r²SCAN was typically 30 to 50% narrower than HSE06's, which may itself be too wide."], "structure": {"cell": {"a": 6.159, "c": 14.571}, "sites": [["Li", "9d", 0.5, 0, 0.5], ["Pd", "3a", 0, 0, 0], ["Sc", "9e", 0.5, 0, 0], ["O", "6c", 0, 0, 0.2584], ["O", "18h", 0.159, 0.841, 0.0757]], "relaxed_in": "r²SCAN", "starting_structure": "a calculated one from the Alexandria database"}, "values": {"r²SCAN_gap_without_the_coupling_eV": 2.15, "r²SCAN_gap_with_the_coupling_eV": 2.13, "valence_top_at": "zone-boundary point k = (0, 0.5, 1)", "conduction_bottom_at": "zone-boundary point k = (0, 0.5, 1)", "valence_spin_splitting_meV": 0, "valence_spin_splitting_coefficient_α_eV_Å": 0, "conduction_spin_splitting_meV": 0, "conduction_spin_splitting_coefficient_α_eV_Å": 0}, "ground_state": {"method": "r²SCAN", "program": "dft", "energy_above_hull_meV_per_atom": 59, "magnetic_order": "none"}, "notes_on_the_results": {"notes": ["Without the coupling, neither edge is a threefold level that lies clear of the other bands, so no split-off energy is given."]}, "run_times": {"this_property": ["r²SCAN+SOC single point with band energies (15 atoms, 4×4×4 k-mesh, with a search for the band edges over many further k-points): 8 s on 16 vCPUs (Intel Xeon)."]}}